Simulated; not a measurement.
{"formula": "Ca2RhSn8", "space_group": "P4/mmm", "property": "plasma frequency and Fermi velocity", "method": {"name": "r²SCAN", "program": "The DFT code and BoltzTraP2 26.3.1", "known_error": "In our tests on 28 metals, its plasma frequencies missed the measured ones by 13% in the median and were mostly too high, most of all in the magnets Fe and FeSn, at 1.7 and 2.6 times the measured."}, "notes": ["BoltzTraP2 interpolated the bands from 1245 irreducible k-points. The sums over the Fermi surface are at 300 K, without spin–orbit coupling. The plasma frequency is Drude's, unscreened. All electrons are taken to have one mean free path λ, which isn't calculated. Correlations that make electrons heavier are left out.", "The remaining notes are on the crystal's structure and ground state.", "r²SCAN puts grey tin, the reference for Sn, about 0.1 eV per atom too far below white tin, the metal (against the real difference in Mehl et al., arXiv:2010.07168). So a metal's formation energy can be about 0.1 eV too high for each Sn atom, as our fit to measured intermetallics also finds, with a wide scatter. That changes its energy above the hull only where elemental Sn is a competing phase."], "structure": {"cell": {"a": 4.697, "c": 12.523}, "sites": [["Ca", "2g", 0, 0, 0.3063], ["Rh", "1a", 0, 0, 0], ["Sn", "2e", 0, 0.5, 0.5], ["Sn", "2h", 0.5, 0.5, 0.3044], ["Sn", "4i", 0, 0.5, 0.1205]], "relaxed_in": "r²SCAN", "starting_structure": "a calculated one from the Alexandria database"}, "values": {"plasma_frequency_eV": 3.34, "rms_fermi_velocity_1e5_m_per_s": 6.47, "resistivity_times_mean_free_path_1e-16_ohm_m2": 30.6, "lowest_plasma_frequency_eV": 2.72, "highest_plasma_frequency_eV": 3.62, "resistivity_times_mean_free_path_along_best_axis_1e-16_ohm_m2": 26.6, "resistivity_times_mean_free_path_along_worst_axis_1e-16_ohm_m2": 43.3}, "ground_state": {"method": "r²SCAN", "program": "dft", "energy_above_hull_meV_per_atom": 68, "magnetic_order": "none"}, "notes_on_the_results": {"notes": ["The plasma frequency is 3.62 eV in the ab plane and 2.72 along c, with a root mean square of 3.34. On their own k-mesh, these sums have 0.26 states per eV and atom at the Fermi level.", "The resistivity times λ is 26.6 × 10⁻¹⁶ Ω m² in the ab plane and 43.3 along c, with a harmonic mean of 30.6."]}, "run_times": {"this_property": ["r²SCAN single point with band energies (11 atoms, 196 k-points, bands at 40 k-points): 25 s on 4 vCPUs (AMD EPYC).", "r²SCAN single point with band energies, 8 runs (11 atoms, 196 k-points): from 12 s (bands at 192 k-points) to 43 s (bands at 1,245 k-points) on 16 vCPUs (AMD EPYC), summing to 2.8 min.", "BoltzTraP2, band interpolation and Boltzmann transport, 5 runs (11 atoms): from 3 s (5 bands, 40 irreducible k-points) to 14 s (5 bands, 1,245 irreducible k-points) on 4 vCPUs (AMD EPYC), summing to 30 s.", "Together these used 48 vCPU-minutes."]}}